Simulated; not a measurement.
{"formula": "CoCO3", "space_group": "R-3c", "property": "effective masses", "method": {"name": "r²SCAN+U without spin–orbit coupling or phonons, as the bare bands' conductivity masses, averaged over each edge's carriers at 300 K", "program": "The DFT code and BoltzTraP2 26.3.1", "known_error": "We have no test on magnets or on bands as narrow as its electrons', whose masses depend strongly on the functional and the U, and whose real carriers often hop as small polarons."}, "notes": ["A carrier's mass is the harmonic mean over directions.", "The distance to the next band is the least at one k-point, among the states within 0.1 eV of the edge.", "The moments are held in their order, which a real crystal may have lost at 300 K. Another order, even of nearly the same energy, can halve or double a heavy mass.", "These masses can depend strongly on the U, and with the same U two codes differed by a quarter in one of our tests. Real carriers in such a crystal may hop as small polarons, which are left out.", "Coordinates of k are in the reciprocal axes of the conventional cell.", "The remaining notes are on the crystal's structure and ground state.", "In our tests on oxides, the gap in r²SCAN with a U missed measured ones by 0.5 eV on average, and was about as often too wide as too narrow.", "r²SCAN+U can choose the wrong magnetic order, or give one to a crystal that really has none."], "values": {"electron_mass_mₑ": 3.2, "electron_masses_by_direction_mₑ": {"in the ab plane": 2.9, "along c": 4.2}, "electron_density_of_states_mass_mₑ": 2.8, "effective_density_of_conduction_states_at_300_K_per_cm3": 1.2e+20, "conduction_bottom_at": "zone-boundary point k = (0, 0, 1.5)", "distance_to_the_next_conduction_band_of_its_spin_eV": 1.28, "hole_mass_mₑ": 3.0, "hole_masses_by_direction_mₑ": {"in the ab plane": 2.4, "along c": 5.5}, "hole_density_of_states_mass_mₑ": 8.2, "effective_density_of_valence_states_at_300_K_per_cm3": 5.9e+20, "valence_top_at": "zone-boundary point k = (0, 0.5, 1)", "distance_to_the_next_valence_band_of_its_spin_eV": 0.22}, "structure": {"cell": {"a": 4.673, "c": 14.861}, "sites": [["Co", "6b", 0, 0, 0], ["C", "6a", 0, 0, 0.25], ["O", "18e", 0.275, 0, 0.25]], "relaxed_in": "r²SCAN+U (U = 2.3 eV on Co)", "starting_structure": "a measured one from the Crystallography Open Database"}, "ground_state": {"method": "r²SCAN+U", "program": "dft", "energy_above_hull_meV_per_atom": 0, "magnetic_order": "antiferromagnetic"}, "run_times": {"this_property": ["r²SCAN+U single point with band energies, 5 runs (10 atoms, 448 k-points, spin-polarised): from 7 s (bands at 114 k-points) to 20 s (bands at 320 k-points) on 16 vCPUs, summing to 76 s.", "BoltzTraP2, band interpolation and Boltzmann transport (10 atoms, 6 bands, 634 irreducible k-points): 13 s on 4 vCPUs (AMD EPYC).", "Together these used 21 vCPU-minutes."]}}